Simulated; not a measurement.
{"formula": "CsGaZrBr6", "space_group": "P-31c", "property": "relaxed structure and formation energy", "method": {"name": "r²SCAN+rVV10", "program": "dft"}, "notes": ["A learned potential took the relaxation's first steps, and DFT finished it. No distortion of lower symmetry was looked for, except any that an order of spins or orbitals brings, so the crystal may be unstable against one.", "The hull is built from a list of measured and predicted phases of these elements, in the same method. Most of those were relaxed by a learned potential and then loosely by DFT, which in a few left the potential's cell as it was.", "In our tests the cohesive energies of 22 transition metals missed by 0.4 eV per atom on average, and a compound carries its elements' errors in proportion.", "Our list of phases has no other structure of this formula, so none was compared.", "The gap of a halide in r²SCAN+rVV10 is typically 25 to 35% too narrow, by our tests."], "values": {"formation_energy_eV_per_atom": -1.45, "energy_above_hull_meV_per_atom": 92, "cohesive_energy_eV_per_atom": 3.53, "band_gap_eV": 2.31, "gap_is_direct": false, "least_direct_gap_eV": 2.32, "density_g_per_cm3": 3.54, "volume_Å3_per_atom": 40.29, "magnetic_order": "none", "dimensions_of_bonding": 3, "is_polar": false, "nearest_neighbours_Å": {"Zr–Br": 2.64, "Ga–Br": 3.01, "Cs–Br": 3.55}, "neighbours": {"Cs": "6 Br at 3.55 Å [CsBr₆ octahedron, angles 85 to 95°]", "Ga": "6 Br at 3.01 Å [GaBr₆ octahedron, angles 74 to 97°]", "Zr": "6 Br at 2.64 Å [ZrBr₆ octahedron, angles 87 to 93°]", "Br": "1 Zr at 2.64 Å, 1 Ga at 3.01 Å (Zr–Br–Ga 99°) and 1 Cs at 3.55 Å"}, "lowest_mixture_of_other_formulas": [{"formula": "ZrBr4", "space_group": "P2/c", "share_of_atoms": 0.37, "formation_energy_eV_per_atom": -1.582, "structure_is_by_analogy": true}, {"formula": "Cs2ZrBr6", "space_group": "Fm-3m", "share_of_atoms": 0.333, "formation_energy_eV_per_atom": -1.925, "structure_is_by_analogy": true}, {"formula": "CsGaBr4", "space_group": "P2_1/c", "share_of_atoms": 0.222, "formation_energy_eV_per_atom": -1.416, "structure_is_by_analogy": true}, {"formula": "Ga", "share_of_atoms": 0.074}], "energy_above_that_mixture_meV_per_atom": 92}, "structure": {"cell": {"a": 7.474, "c": 14.992}, "sites": [["Cs", "2b", 0, 0, 0], ["Ga", "2c", "1/3", "2/3", 0.25], ["Zr", "2d", "2/3", "1/3", 0.25], ["Br", "12i", 0.0379, 0.3876, 0.6482]], "relaxed_in": "r²SCAN+rVV10", "before_relaxation": {"source": "a calculated one from the Alexandria database", "space_group": "P-31c", "cell": {"a": 7.655, "c": 15.474}, "sites": [["Cs", "2b", 0, 0, 0], ["Ga", "2c", "1/3", "2/3", 0.25], ["Zr", "2d", "2/3", "1/3", 0.25], ["Br", "12i", 0.042, 0.392, 0.6506]]}}, "notes_on_the_results": {"notes": ["Through its 6 Br, Ga shares edges with 3 Zr. Through its 6 Br, Zr shares edges with 3 Ga. That count leaves out Cs.", "The formation energy is relative to bcc Cs, α-Ga, ω-Zr (lower in r²SCAN+rVV10 than its usual form) and solid Br₂.", "No moments survive from a start with parallel spins.", "The band gap is indirect, from a point near k = (0.27, 0.27, 0.33) to a point near k = (0.16, 0.16, 0.11). At their nearest, the two edges' k-points lie 0.21 Å⁻¹ apart. The least direct gap lies at a point near k = (0.2, 0.2, 0). Here k is in the reciprocal axes of the conventional cell."], "on_the_method": {"known_error": "On compounds with a large volume per atom in our tests, it missed measured formation enthalpies by 0.06 eV per atom and volumes by 1.7% on average. Its competing phases and elements may have used any of our builds. Put on one zero, their energies agreed within 0.13 meV per atom in nine of ten, but about one magnetic run in fifty ended in another state."}}, "run_times": {"relaxation_and_ground_state": ["The learned potential PET-MAD, first guess at the structure, which DFT may not use (18 atoms): 11 s on 4 vCPUs (Intel Xeon).", "r²SCAN+rVV10 single point (18 atoms, 18 k-points, spin-polarised): 31 s on 4 vCPUs (Intel Xeon).", "r²SCAN+rVV10 relaxation, 2 runs (18 atoms): 13 s (75 k-points, 2 steps) and 78 s (18 k-points, 8 steps) on 16 vCPUs (Intel Xeon).", "r²SCAN+rVV10 single point with band energies, 2 runs (18 atoms, 18 k-points): 18 s (bands at 31 k-points) and 24 s (bands at 36 k-points) on 16 vCPUs (Intel Xeon).", "Together these used 38 vCPU-minutes."]}}